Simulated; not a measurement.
{"formula": "Bi5Ru2O12", "space_group": "C2/m", "property": "Mössbauer parameters", "of": {"nucleus": "99Ru"}, "method": {"name": "r²SCAN", "program": "dft", "known_error": "In our tests its isomer shifts missed 11 measured ones by 0.06 mm/s on average, of a range of 1.9."}, "notes": ["The parameters are for atoms at rest. Velocities are for the γ ray of 89.4 keV. The coupling is eQVzz, for the excited level's tabulated quadrupole moment Q of +231 mb (Stone, IAEA, INDC(NDS)-0833, 2021).", "The hyperfine field rests on the calculated magnetic order, leaves out its orbital and dipolar parts, which can be as large, and isn't given as a value. In our tests on two oxides, with parallel spins, it was 0.9 and 2.9 times the measured one.", "The isomer shift is against Ru metal, from the density at the nucleus by a straight line that is fitted to the measured shifts of 11 sites. Four of those are complex ions, which we calculated in salts of our own choice. We haven't compared this nucleus's calculated couplings with measured ones.", "Spin–orbit coupling is left out, which can move the gradients at and beside Bi. In our tests it moved some heavy elements' by next to nothing, and Bi's in Bi₂Se₃ by over half.", "The gradients are those of the magnetic state, whose order, uneven filling of the orbitals or slight distortion can give a site a gradient or an asymmetry that the structure's symmetry forbids.", "The gradient at Ru depends on how its open d shell is filled, which spin–orbit coupling, left out here, can change. In our tests on four salts of Fe with nearly degenerate d orbitals, the splittings were mostly 1.6 to 3 times too large.", "The remaining notes are on the crystal's structure and ground state.", "The ground state's band edges weren't searched for again with spin–orbit coupling, so its gap with that may be too wide. The ground state's two gaps alone don't show whether spin–orbit coupling has inverted the bands.", "The magnetic orders were compared without spin–orbit coupling, which is strong on Ru, and can change which is lowest.", "r²SCAN can choose the wrong magnetic order, or give one to a crystal that really has none."], "caution": "The crystal's structure or ground state is in some doubt; see the notes after the results.", "structure": {"cell": {"a": 12.797, "b": 5.94, "c": 7.562, "beta": 107.76}, "sites": [["Bi", "2a", 0, 0, 0], ["Bi", "4i", 0.3051, 0, 0.1466], ["Bi", "4i", 0.3063, 0, 0.6701], ["Ru", "4h", 0, 0.2359, 0.5], ["O", "4i", -0.0025, 0, 0.6851], ["O", "4i", 0.4988, 0, 0.6689], ["O", "8j", 0.1542, 0.2509, 0.0813], ["O", "8j", 0.1596, 0.2522, 0.5887]], "relaxed_in": "r²SCAN", "starting_structure": "a calculated one from the Alexandria database"}, "values": {"sites": {"Ru": {"isomer_shift_mm_per_s": -0.17, "quadrupole_coupling_mm_per_s": -0.1, "Vzz_1e21_V_per_m2": -1.29, "asymmetry": 0.78, "Vzz_axis": "towards a neighbouring O", "contact_hyperfine_field_T": null}}}, "ground_state": {"method": "r²SCAN", "program": "dft", "energy_above_hull_meV_per_atom": 22, "magnetic_order": "antiferromagnetic"}, "notes_on_the_results": {"notes": ["At Ru the calculation gives a contact hyperfine field of size 39.2 T.", "By Löwdin's projections, Ru's d orbitals hold 6.15 electrons, and dxy + dx²−y² − (dxz + dyz)/2 − dz² is +0.18, with z along the axis of Vzz. These counts move charge from anions to cations, so they compare only between sites with like neighbours, and to about 0.03 electron. A positive imbalance makes Vzz more positive, but uneven p orbitals, which aren't counted, often outweigh it.", "The remaining notes are on the crystal's structure and ground state.", "Without a U, the gap in r²SCAN of a compound with moments on an open d shell can be several times too narrow."]}, "run_times": {"this_property": ["r²SCAN single point with electric field gradients (38 atoms, 80 k-points, spin-polarised): 1.8 min on 16 vCPUs (AMD EPYC).", "r²SCAN single point (38 atoms, 80 k-points, spin-polarised): 2.0 min on 16 vCPUs (AMD EPYC).", "Together these used 60 vCPU-minutes."]}}